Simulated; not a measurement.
{"formula": "GaAlP2", "space_group": "I-42d", "property": "barrier to an ion's migration", "of": {"ion": "Al", "charge": 3, "mechanism": "interstitial", "path": "the easiest"}, "method": {"name": "HSE06 in a supercell, on paths from nudged elastic bands in the learned potential PET-MAD", "program": "The DFT code, with UPET 0.3.1 and ASE 3.30 for the paths", "known_error": "In our tests on 21 barriers of charged defects in insulators, nearly all of them vacancies, HSE06 missed the measured one by 0.16 eV on average and was too low in 17, where r²SCAN missed by 0.13 eV; none of those had a charge of over 2, for which supercells err more."}, "notes": ["The barrier is the least energy, above the lowest form of one isolated interstitial, at which the hops that were found join into an endless path. The energy to make the interstitial, its binding to other defects, and zero-point motion are left out.", "The supercell has 64 atoms and repeats every 10.9 Å, with the crystal's lattice held. The interstitial is made by adding Al³⁺, against a uniform background charge, so no polaron goes with it. A real interstitial may take a lower charge than that. The lattice is r²SCAN's, and HSE06's own could give another barrier. The potential has no notion of charge, so its own energies may be those of another charge.", "The potential's own figures, the hops' lengths and the size corrections come from structures that the learned potential PET-MAD relaxed and DFT didn't. The potential was trained on r²SCAN, and has no notion of charge.", "Each energy has its own size correction, for the strain between the defect and its periodic copies, which the potential finds in a cell of 320 atoms.", "HSE06 samples the supercell's whole zone with one special k-point.", "The search follows a limited number of forms and hops, and can miss a lower path.", "Fixed settings of the search for hops, unless a run says otherwise: BFGS relaxes the defect's forms to 0.015 eV/Å or for 150 steps, whichever comes first. Each hop is first relaxed halfway along, in up to 5 of the roomiest ways past the atoms in between. Only hops that may bear on a barrier, and a few more, get a band, by one of those ways. Another way gets one only if its middle lies below that band's top, so a lower way can be missed. A band starts with 5 to 9 images between its ends, and has springs of 1 eV/Å² and the improved tangent. FIRE moves it to 0.3 eV/Å or for 25 steps, and then, with its top image climbing and looser limits for the others, to 0.04 eV/Å or for 80 steps. A band that passes a resting place is split there. A top image that hasn't settled is then moved on its own, by BFGS. A hop is given up if its ends relax to other places, if over 0.12 eV/Å is left on its top image, or if an atom jumps over 2.2 Å between images. In a larger cell BFGS relaxes each form and saddle to 0.01 eV/Å or for 110 steps, with a saddle kept from moving along its unstable mode, or along its band if none is found. It counts as lost there if its fastest atom's distance to one of its 4 nearest neighbours changes by over 0.3 Å. Any band still running 120 minutes into the search is stopped, and so is any relaxation at 180 minutes.", "Fixed settings of the denser bands in PET-MAD: up to 12 hops that still have no saddle, and may decide the easiest path or the barrier that was asked for, get such bands from two starts, and keep the lower. Those have 7 to 35 images between their ends, whatever number the run has set, and springs of 5 eV/Å². FIRE moves them whole for up to 250 steps, and only then do their top images climb, by BFGS. They are given up 220 minutes into the search, and in this potential the search's other two limits on time are 180 minutes longer than usual.", "Fixed settings of DFT's correction of a hop: it takes up to 10 quasi-Newton steps, which start from the potential's force constants and move no atom over 0.2 Å. They end once the next is predicted to change the energy by under 0.02 eV, or 0.06 after the last that is allowed, and that change is added. A saddle whose first forces reach 0.15 eV/Å (rms) is also tested by a step off it, if any step is left. HSE06 takes its own such steps after the semilocal functional's, from that one's geometry and force constants wherever it has settled the cell.", "The remaining notes are on the crystal's structure and ground state.", "The gap in r²SCAN is typically 20 to 30% too narrow, by our tests."], "structure": {"cell": {"a": 5.465, "c": 10.935}, "sites": [["Ga", "4a", 0, 0, 0], ["Al", "4b", 0, 0, 0.5], ["P", "8d", 0.2496, 0.25, 0.125]], "relaxed_in": "r²SCAN", "starting_structure": "a calculated one from the Alexandria database"}, "values": {"barrier_eV": 1.29, "path_crosses_the_crystal": "along a, or along a like direction in a separate row", "hops_calculated_in_DFT": [{"between": "form A and form B", "length_Å": 2.29, "direction": "along ⟨221⟩", "saddle_above_the_lowest_form_eV": 1.29}, {"between": "form A and form B", "length_Å": 2.45, "direction": "along ⟨221⟩", "saddle_above_the_lowest_form_eV": 1.34}], "neighbours_of_the_moving_ion": {"at_the_limiting_saddle": "3 P at 2.33 Å and 2 Ga at 2.58 Å", "nearest_other_atom_there": "Al at 2.60 Å", "nearest_P_there_had_they_not_moved": "2.30 to 2.35 Å"}, "size_correction_in_the_barrier_eV": 0.04, "by_the_learned_potential_alone": {"barrier_eV": 1.16, "energies_along_the_limiting_hop_without_size_correction_eV": [0.0, 0.27, 0.84, 1.12, 0.99, 0.68, 0.57], "limiting_hop_bows_by_Å": 0.0}}, "ground_state": {"method": "r²SCAN", "program": "dft", "energy_above_hull_meV_per_atom": 4, "magnetic_order": "none"}, "notes_on_the_results": {"notes": ["As the potential relaxes it, without DFT, the interstitial can rest in several forms. Form A is at (0.50, 0.00, 0.00), with 4 P at 2.37 Å, 3 Ga at 2.89 Å and 3 Al at 2.87 Å. Form B, which is 0.68 eV higher, is at (0.25, 0.27, 0.38), with 2 Ga at 2.57 Å, 6 P at 2.60 to 2.83 Å and 2 Al at 2.61 Å.", "For comparison, r²SCAN by the DFT code puts the limiting saddle 1.29 eV above the same form of the interstitial, with the same correction for the cell's size, where HSE06 has 1.29.", "On the interstitial as r²SCAN had relaxed it, HSE06 found forces of 0.05 eV/Å (rms), for which the change from relaxing, under 0.02 eV, was only estimated. On the saddle as r²SCAN had relaxed it, HSE06 found forces of 0.07 eV/Å (rms), and took 1 step, which moved atoms by up to 0.08 Å.", "Of 4 candidate hops, the potential has a finished band for each. With no correction for the cell's size, it has the limiting hop's top at 1.12 eV. The lowest hops that this calculation left to the potential are one from form B to form B, in which 2 atoms move together, by 2.44 and 2.44 Å, with its top at 1.53 eV; one from form B to form B, in which 2 atoms move together, by 2.43 and 2.43 Å, at 1.53 eV.", "HSE06's barrier was sought only for the easiest path. In the semilocal functional, the easiest path takes 1.29 eV, and joining hops into one network in all three directions takes 1.33 eV, by a calculation that rests partly on structures which only the potential relaxed.", "In the supercell the potential has 1.12 eV for the saddle that limits its own easiest path, and on the same structures, with no atom moved, a second potential, PET-OMat, has 1.08 eV."]}, "run_times": {"this_property": ["HSE06 single point, 5 runs: from 8 s (8 atoms, 32 k-points) to 43 s (65 atoms, 1 k-point, charged cell) on 16 vCPUs (AMD EPYC), summing to 2.7 min.", "r²SCAN single point, 9 runs: from 4 s (8 atoms, 32 k-points) to 23 s (65 atoms, 1 k-point, charged cell) on 4 vCPUs (AMD EPYC), summing to 2.6 min.", "The learned potential PET-MAD, relaxations and nudged elastic bands for an interstitial's hops, then single points of the smaller cell in PET-OMat (65 atoms, at least 4 paths, minima and saddles relaxed again with 321 atoms): 3.6 min on 16 vCPUs (AMD EPYC).", "The learned potential PET-MAD, finite-difference Hessian to precondition DFT's steps, 3 runs (65 atoms): 55 to 56 s each on 4 vCPUs (AMD EPYC), summing to 2.8 min.", "Together these used 2.1 vCPU-hours."]}}